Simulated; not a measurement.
{"series": "Core levels of the products of the adsorption of AlCl3 on bare silicides and aluminides", "what_changes": "the compound", "about": "These values are gathered from the members' own records, and the series may have further members that aren't given here. A pair of members is compared in the methods that have both. The methods disagree on it if two put it in opposite orders, each by more than any stated margin, and it's otherwise too close to tell if one is within that margin. Signs are counted likewise. A percentage is null where the mean size is within the margin. Agreement between methods doesn't show that they're right.", "quantities": [{"quantity": "Al 2p3/2 binding energy from the Fermi level, in eV", "methods_and_checks": ["Plane-wave PAW DFT in VASP 6.6.1, as the difference of total energies with and without a core hole, corrected on a surface for the hole's periodic images. Each functional takes the same structure, which r²SCAN+rVV10 in our DFT code relaxed, mostly from a learned potential's proposal. Each element's binding energies are tied to one measured line, so the functionals' agreement on their size shows little, and it's their changes between members that test them. The runs have a frozen core, and on our test molecules r²SCAN's 2p shifts of Al, Si, P and S were on average 6 to 7% larger than all-electron PySCF's, by up to 0.6 eV, and some metals' were off by as large a share or more. A small shift whose initial- and final-state parts nearly cancel can be off by a larger one. A member with unlike atoms of an element gives the sort that its note names. Unless the quantity names an element, that atom can be of another element from one member to the next, as the one that binds comes first. Outside metals each face has its own zero, its vacuum level, so a change of binding energy between faces includes that of their potentials, and spectra wouldn't show it as it stands. Members can differ in their site and coverage, and their own records have the known errors."], "members": [{"member": "bare C54-TiSi₂(001)", "note": "2p3/2 of Al in AlCl3, bonded to 3 Cl, and to 2 Si and 2 Ti of the surface; its sort is unchecked against measurements", "r²SCAN": 74.47, "RPBE": 74.36, "PBEsol": 74.3}, {"member": "bare RuAl(110)", "note": "2p3/2 of Al in AlCl2, bonded to 2 Cl, and to 2 Ru of the surface; its sort is unchecked against measurements", "r²SCAN": 73.34, "RPBE": 73.32, "PBEsol": 73.29}], "agreement": {"margin": 0.1, "all methods": {"on_each_member's_sign": {"agree": 2, "disagree": 0}, "on_each_pair's_order": {"agree": 1, "disagree": 0}}, "RPBE against r²SCAN": {"on_each_member's_sign": {"agree": 2, "disagree": 0}, "on_each_pair's_order": {"agree": 1, "disagree": 0}, "mean_difference": -0.065, "mean_absolute_difference_as_percent_of_the_mean_size": 0.1, "mean_absolute_difference_in_changes_between_members_as_percent_of_their_mean_size": 8.0}, "PBEsol against r²SCAN": {"on_each_member's_sign": {"agree": 2, "disagree": 0}, "on_each_pair's_order": {"agree": 1, "disagree": 0}, "mean_difference": -0.11, "mean_absolute_difference_as_percent_of_the_mean_size": 0.1, "mean_absolute_difference_in_changes_between_members_as_percent_of_their_mean_size": 10.6}}}, {"quantity": "shift from free AlCl3's Al bonded to 3 Cl, in eV", "methods_and_checks": ["Plane-wave PAW DFT in VASP 6.6.1, as the difference of total energies with and without a core hole, corrected on a surface for the hole's periodic images. Each functional takes the same structure, which r²SCAN+rVV10 in our DFT code relaxed, mostly from a learned potential's proposal. Each element's binding energies are tied to one measured line, so the functionals' agreement on their size shows little, and it's their changes between members that test them. The runs have a frozen core, and on our test molecules r²SCAN's 2p shifts of Al, Si, P and S were on average 6 to 7% larger than all-electron PySCF's, by up to 0.6 eV, and some metals' were off by as large a share or more. A small shift whose initial- and final-state parts nearly cancel can be off by a larger one. A member with unlike atoms of an element gives the sort that its note names. Unless the quantity names an element, that atom can be of another element from one member to the next, as the one that binds comes first. Outside metals each face has its own zero, its vacuum level, so a change of binding energy between faces includes that of their potentials, and spectra wouldn't show it as it stands. Members can differ in their site and coverage, and their own records have the known errors."], "members": [{"member": "bare C54-TiSi₂(001)", "note": "2p3/2 of Al in AlCl3, bonded to 3 Cl, and to 2 Si and 2 Ti of the surface; counted from free AlCl3's Al bonded to 3 Cl; its sort is unchecked against measurements", "r²SCAN": -4.4, "RPBE": -4.37, "PBEsol": -4.26}, {"member": "bare RuAl(110)", "note": "2p3/2 of Al in AlCl2, bonded to 2 Cl, and to 2 Ru of the surface; counted from free AlCl3's Al bonded to 3 Cl; its sort is unchecked against measurements", "r²SCAN": -4.55, "RPBE": -4.49, "PBEsol": -4.32}], "agreement": {"margin": 0.1, "all methods": {"on_each_member's_sign": {"agree": 2, "disagree": 0}, "on_each_pair's_order": {"agree": 0, "disagree": 0, "too_close_to_tell": 1}}, "RPBE against r²SCAN": {"on_each_member's_sign": {"agree": 2, "disagree": 0}, "on_each_pair's_order": {"agree": 1, "disagree": 0}, "mean_difference": 0.045, "mean_absolute_difference_as_percent_of_the_mean_size": 1.0, "mean_absolute_difference_in_changes_between_members_as_percent_of_their_mean_size": 20.0}, "PBEsol against r²SCAN": {"on_each_member's_sign": {"agree": 2, "disagree": 0}, "on_each_pair's_order": {"agree": 0, "disagree": 0, "too_close_to_tell": 1}, "mean_difference": 0.185, "mean_absolute_difference_as_percent_of_the_mean_size": 4.1, "mean_absolute_difference_in_changes_between_members_as_percent_of_their_mean_size": 60.0}}}, {"quantity": "Cl 2p3/2 binding energy from the Fermi level, in eV", "methods_and_checks": ["Plane-wave PAW DFT in VASP 6.6.1, as the difference of total energies with and without a core hole, corrected on a surface for the hole's periodic images. Each functional takes the same structure, which r²SCAN+rVV10 in our DFT code relaxed, mostly from a learned potential's proposal. Each element's binding energies are tied to one measured line, so the functionals' agreement on their size shows little, and it's their changes between members that test them. The runs have a frozen core, and on our test molecules r²SCAN's 2p shifts of Al, Si, P and S were on average 6 to 7% larger than all-electron PySCF's, by up to 0.6 eV, and some metals' were off by as large a share or more. A small shift whose initial- and final-state parts nearly cancel can be off by a larger one. A member with unlike atoms of an element gives the sort that its note names. Unless the quantity names an element, that atom can be of another element from one member to the next, as the one that binds comes first. Outside metals each face has its own zero, its vacuum level, so a change of binding energy between faces includes that of their potentials, and spectra wouldn't show it as it stands. Members can differ in their site and coverage, and their own records have the known errors."], "members": [{"member": "bare C54-TiSi₂(001)", "note": "2p3/2 of Cl in AlCl3, bonded to Al, and to Ti of the surface; its sort is unchecked against measurements", "r²SCAN": 199.34, "RPBE": 199.31, "PBEsol": 199.35}, {"member": "bare RuAl(110)", "note": "2p3/2 of Cl, bonded to Al and 2 Ru of the surface; its sort is unchecked against measurements", "r²SCAN": 198.84, "RPBE": 198.89, "PBEsol": 198.96}], "agreement": {"margin": 0.1, "all methods": {"on_each_member's_sign": {"agree": 2, "disagree": 0}, "on_each_pair's_order": {"agree": 1, "disagree": 0}}, "RPBE against r²SCAN": {"on_each_member's_sign": {"agree": 2, "disagree": 0}, "on_each_pair's_order": {"agree": 1, "disagree": 0}, "mean_difference": 0.01, "mean_absolute_difference_as_percent_of_the_mean_size": 0.0, "mean_absolute_difference_in_changes_between_members_as_percent_of_their_mean_size": 16.0}, "PBEsol against r²SCAN": {"on_each_member's_sign": {"agree": 2, "disagree": 0}, "on_each_pair's_order": {"agree": 1, "disagree": 0}, "mean_difference": 0.065, "mean_absolute_difference_as_percent_of_the_mean_size": 0.0, "mean_absolute_difference_in_changes_between_members_as_percent_of_their_mean_size": 22.0}}}, {"quantity": "shift from free AlCl3's Cl bonded to Al, in eV", "methods_and_checks": ["Plane-wave PAW DFT in VASP 6.6.1, as the difference of total energies with and without a core hole, corrected on a surface for the hole's periodic images. Each functional takes the same structure, which r²SCAN+rVV10 in our DFT code relaxed, mostly from a learned potential's proposal. Each element's binding energies are tied to one measured line, so the functionals' agreement on their size shows little, and it's their changes between members that test them. The runs have a frozen core, and on our test molecules r²SCAN's 2p shifts of Al, Si, P and S were on average 6 to 7% larger than all-electron PySCF's, by up to 0.6 eV, and some metals' were off by as large a share or more. A small shift whose initial- and final-state parts nearly cancel can be off by a larger one. A member with unlike atoms of an element gives the sort that its note names. Unless the quantity names an element, that atom can be of another element from one member to the next, as the one that binds comes first. Outside metals each face has its own zero, its vacuum level, so a change of binding energy between faces includes that of their potentials, and spectra wouldn't show it as it stands. Members can differ in their site and coverage, and their own records have the known errors."], "members": [{"member": "bare C54-TiSi₂(001)", "note": "2p3/2 of Cl in AlCl3, bonded to Al, and to Ti of the surface; counted from free AlCl3's Cl bonded to Al; its sort is unchecked against measurements", "r²SCAN": -3.33, "RPBE": -3.38, "PBEsol": -3.24}, {"member": "bare RuAl(110)", "note": "2p3/2 of Cl, bonded to Al and 2 Ru of the surface; counted from free AlCl3's Cl bonded to Al; its sort is unchecked against measurements", "r²SCAN": -2.84, "RPBE": -2.87, "PBEsol": -2.69}], "agreement": {"margin": 0.1, "all methods": {"on_each_member's_sign": {"agree": 2, "disagree": 0}, "on_each_pair's_order": {"agree": 1, "disagree": 0}}, "RPBE against r²SCAN": {"on_each_member's_sign": {"agree": 2, "disagree": 0}, "on_each_pair's_order": {"agree": 1, "disagree": 0}, "mean_difference": -0.04, "mean_absolute_difference_as_percent_of_the_mean_size": 1.3, "mean_absolute_difference_in_changes_between_members_as_percent_of_their_mean_size": 4.1}, "PBEsol against r²SCAN": {"on_each_member's_sign": {"agree": 2, "disagree": 0}, "on_each_pair's_order": {"agree": 1, "disagree": 0}, "mean_difference": 0.12, "mean_absolute_difference_as_percent_of_the_mean_size": 3.9, "mean_absolute_difference_in_changes_between_members_as_percent_of_their_mean_size": 12.2}}}, {"quantity": "shift from the substrate's own line, of a surface atom that the species has changed, in eV", "methods_and_checks": ["Plane-wave PAW DFT in VASP 6.6.1, as the difference of total energies with and without a core hole, corrected on a surface for the hole's periodic images. Each functional takes the same structure, which r²SCAN+rVV10 in our DFT code relaxed, mostly from a learned potential's proposal. Each element's binding energies are tied to one measured line, so the functionals' agreement on their size shows little, and it's their changes between members that test them. The runs have a frozen core, and on our test molecules r²SCAN's 2p shifts of Al, Si, P and S were on average 6 to 7% larger than all-electron PySCF's, by up to 0.6 eV, and some metals' were off by as large a share or more. A small shift whose initial- and final-state parts nearly cancel can be off by a larger one. A member with unlike atoms of an element gives the sort that its note names. Unless the quantity names an element, that atom can be of another element from one member to the next, as the one that binds comes first. Outside metals each face has its own zero, its vacuum level, so a change of binding energy between faces includes that of their potentials, and spectra wouldn't show it as it stands. Members can differ in their site and coverage, and their own records have the known errors."], "members": [{"member": "bare C54-TiSi₂(001)", "note": "2p3/2 of surface Ti bonded to 7 Si, and to Cl and Al of the species; its sort is unchecked against measurements", "r²SCAN": 0.63, "RPBE": 0.57, "PBEsol": 0.57}, {"member": "bare RuAl(110)", "note": "3d5/2 of surface Ru bonded to 6 Al and 4 Ru, and to Al of the species; its sort is unchecked against measurements", "r²SCAN": 0.06, "RPBE": 0.05, "PBEsol": 0.04}], "agreement": {"margin": 0.1, "all methods": {"on_each_member's_sign": {"agree": 1, "disagree": 0, "too_close_to_tell": 1}, "on_each_pair's_order": {"agree": 1, "disagree": 0}}, "RPBE against r²SCAN": {"on_each_member's_sign": {"agree": 1, "disagree": 0, "too_close_to_tell": 1}, "on_each_pair's_order": {"agree": 1, "disagree": 0}, "mean_difference": -0.035, "mean_absolute_difference_as_percent_of_the_mean_size": 10.1, "mean_absolute_difference_in_changes_between_members_as_percent_of_their_mean_size": 8.8}, "PBEsol against r²SCAN": {"on_each_member's_sign": {"agree": 1, "disagree": 0, "too_close_to_tell": 1}, "on_each_pair's_order": {"agree": 1, "disagree": 0}, "mean_difference": -0.04, "mean_absolute_difference_as_percent_of_the_mean_size": 11.6, "mean_absolute_difference_in_changes_between_members_as_percent_of_their_mean_size": 7.0}}}]}